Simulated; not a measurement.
{"formula": "Sc5In2Si", "space_group": "I4/mcm", "property": "electric field gradients and quadrupole couplings", "method": {"name": "r²SCAN", "program": "dft", "known_error": "In our tests on 74 crystals, none a known magnet or with a U, 83 quadrupole couplings lay typically 10% from the measured ones, but small ones can be far off, and in four salts with nearly degenerate d orbitals Fe's Mössbauer splittings were mostly 1.6 to 3 times too large."}, "notes": ["The gradients are for atoms at rest. Vzz is the tensor's principal value of largest size. A coupling is the size of eQVzz/h, for the isotope's tabulated quadrupole moment Q (Stone, IAEA, INDC(NDS)-0833, 2021). A site's number counts its element's sites in the structure's order.", "Spin–orbit coupling is left out, which can move the gradients at and beside In. In our tests it moved some heavy elements' by next to nothing, and Bi's in Bi₂Se₃ by over half.", "The gradients are those of the magnetic state, whose order, uneven filling of the orbitals or slight distortion can give a site a gradient or an asymmetry that the structure's symmetry forbids. Where it makes a site's atoms differ, the largest is given. An NQR line leaves out the hyperfine field of that order, which would split it."], "caution": "Some of these results are doubtful; see the notes after them.", "values": {"sites": {"Sc1": {"Vzz_1e21_V_per_m2": 6.63, "asymmetry": 0.0, "isotope": "45Sc", "quadrupole_coupling_size_MHz": 35.3, "highest_NQR_line_MHz": 7.56}, "Sc2": {"Vzz_1e21_V_per_m2": -1.32, "asymmetry": 0.9, "isotope": "45Sc", "quadrupole_coupling_size_MHz": 7.0, "highest_NQR_line_MHz": 1.37}, "In": {"Vzz_1e21_V_per_m2": 7.68, "asymmetry": 0.35, "Vzz_axis": "along c", "isotope": "115In", "quadrupole_coupling_size_MHz": 143, "highest_NQR_line_MHz": 23.6}, "Si": {"Vzz_1e21_V_per_m2": 4.27, "asymmetry": 0.0}}}, "structure": {"cell": {"a": 11.277, "c": 5.476}, "sites": [["Sc", "4b", 0, 0.5, 0.25], ["Sc", "16k", 0.0765, 0.2089, 0], ["In", "8h", 0.1639, 0.6639, 0], ["Si", "4a", 0, 0, 0.25]], "relaxed_in": "r²SCAN", "starting_structure": "a calculated one, made by putting other elements into a structure from the Materials Project or the Crystallography Open Database and relaxing it with the learned potential PET-OMat"}, "ground_state": {"method": "r²SCAN", "program": "dft", "energy_above_hull_meV_per_atom": 29, "magnetic_order": "ferromagnetic", "kind_of_order_is_decided_in_this_method": false}, "notes_on_the_results": {"notes": ["By Löwdin's projections, In's p orbital along the axis of Vzz holds 0.97 electrons, and the two across it 1.01 each on average. These counts move charge from anions to cations, so they compare only between sites with like neighbours, and to about 0.03 electron. In our tests an imbalance of under 0.2 electron followed the gradient poorly.", "At Sc1, Sc2 and Si, a coarser mesh of k-points may change the gradient by up to a quarter, or by 0.04 × 10²¹ V/m² where it is small.", "Where the asymmetry is near 1, Vzz's sign and axis say little.", "The remaining notes are on the crystal's structure and ground state.", "The magnetic order is undecided, since the lowest states are too close to rank with confidence. DFT often gives a metal weak moments that the real one lacks, so this one's may not be real."]}, "run_times": {"this_property": ["r²SCAN single point with electric field gradients, 2 runs (16 atoms, spin-polarised): 49 s (320 k-points) and 90 s (648 k-points) on 16 vCPUs (AMD EPYC).", "r²SCAN single point (16 atoms, 320 k-points, spin-polarised): 84 s on 16 vCPUs (AMD EPYC).", "Together these used 59 vCPU-minutes."]}}